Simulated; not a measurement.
{"formula": "Nd2(SO4)3", "space_group": "C2/c", "property": "lattice thermal conductivity", "of": {"temperature_K": 300}, "method": {"name": "the phonons' Boltzmann equation with three-phonon, four-phonon and isotope scattering, and wave-like tunnelling between branches, on forces from r²SCAN", "program": "Our DFT code, phono3py 4.13 and FourPhonon 1.3, with our own scripts for the force constants", "known_error": "In our tests near 300 K, some in PBEsol, crystals that were too anharmonic for this method or had imaginary modes came out at 0.3 to 4 times the measured value."}, "notes": ["An element's sites are numbered in the order in which the structure lists them.", "Wavevectors q are in the reciprocal axes of the conventional cell.", "Our tests of these vibrations against measurement had no crystal with a partly filled 4f shell in the core.", "The remaining notes are on the crystal's structure and ground state.", "Nd is calculated as trivalent, with its 4f electrons held in the core, so their moment and levels are left out. Its PAW file is pslibrary's, regenerated with an added f projector that was set by agreement with VASP.", "The gap in r²SCAN is usually too narrow, but the 4f levels that are left out, above all Pr's and Tb's, can really lie inside a wide gap, and make the real one narrower still."], "caution": "Some of these results are doubtful; see the notes after them.", "structure": {"cell": {"a": 21.549, "b": 6.698, "c": 6.941, "beta": 106.97}, "sites": [["Nd", "8f", 0.1318, 0.1452, 0.1323], ["S", "4e", 0, 0.1668, 0.25], ["S", "8f", 0.1836, 0.3164, 0.6801], ["O", "8f", 0.0235, 0.2861, 0.1088], ["O", "8f", 0.0558, 0.036, 0.3561], ["O", "8f", 0.1476, 0.4968, 0.1272], ["O", "8f", 0.1525, 0.1893, 0.8047], ["O", "8f", 0.1775, 0.1939, 0.4974], ["O", "8f", 0.2489, 0.1471, 0.2091]], "relaxed_in": "r²SCAN", "starting_structure": "a measured one from the Crystallography Open Database"}, "values": {"conductivity_W_per_m_K": null}, "ground_state": {"method": "r²SCAN", "program": "our DFT code", "energy_above_hull_meV_per_atom": 0, "magnetic_order_without_4f_moments": "none"}, "notes_on_the_results": {"notes": ["The conductivity isn't settled, since the calculation gives its phonons a mean width of 9.9% of their frequencies, which is too wide for the method, whose limit is 8%. That width may be the method's error, since the crystal has stiff bonds, with phonons up to 1317 cm⁻¹, and where such bonds swing, as in a molecular ion, this method can overstate four-phonon scattering. Without four-phonon scattering, whose calculated rates are unsure once they are so high, the mean width would be 3.6%. The fitted force constants give no imaginary phonon.", "The solution itself came to 0.81 W/(m K), as a mean over directions. That and the figures below may be far off, and count as no values. In our tests, crystals that were too anharmonic mostly came out at 0.4 to 0.9 times their measured conductivities, but CuI at 4 times. The force constants were fitted to the forces in 70 randomly displaced supercells, with Born charges found by perturbation theory in our DFT code with r²SCAN.", "By direction, the solution came to 1.01 W/(m K) along a, 0.73 along b and 0.74 along c, and its principal values are 0.70, 0.73 and 1.01. The lowest lies 5° from the normal to a and b.", "The heat capacity is 1.92 MJ/(m³ K). In displacements as large as classical thermal motion's, the cubic forces are 12% of the harmonic ones. The strongest bonds set that figure, which says little of a loosely held atom. Over all the modes, most of which carry little heat, the phonons' widths are on average 9.9% of their frequencies, and would be 3.6% without four-phonon scattering. Four-phonon collisions make 45% of the scattering of those that carry the heat.", "Half of the heat is carried by phonons below 55 cm⁻¹, and nine tenths below 271, in a spectrum that reaches 1317 and whose widest gap runs from 664 to 999. Half is carried by free paths of over 2.1 nm, in modes that hold 1.1% of the heat capacity. Half is carried by phonons that are faster than 2.0 km/s, and half by those that live longer than 1.4 ps. These medians follow whichever modes still carry the heat, so more scattering can raise them.", "By frequency, in steps of 100 cm⁻¹ from zero, the shares of the heat are 67, 17, 7, 0, 2 and 2%, with 4% above 600. By branch, counted from the lowest at each wavevector, the first 6 carry 21, 25, 6, 7, 3 and 1%, and the other 96 together 37%.", "These are the 8 modes with the largest shares of the heat on this mesh of 150 wavevectors, each with its number of equivalent wavevectors, its frequency, speed and lifetime, and their joint share: branch 2 at q = (1/3, 0, 0), ×2, 15 cm⁻¹, 2.6 km/s, 29 ps, 6.7%; branch 1 at q = (1/3, 0, −1/5), ×2, 24 cm⁻¹, 2.4 km/s, 11 ps, 4.7%; branch 4 at q = (0, 1/5, 0), ×2, 54 cm⁻¹, 4.2 km/s, 2.2 ps, 3.1%; branch 1 at q = (0, 1/5, 0), ×2, 23 cm⁻¹, 2.1 km/s, 8.8 ps, 3.0%; branch 1 at q = (0, 0, 1/5), ×2, 21 cm⁻¹, 2.1 km/s, 9.7 ps, 2.9%; branch 2 at q = (0, 1/5, 0), ×2, 28 cm⁻¹, 2.6 km/s, 5.2 ps, 2.8%; branch 2 at q = (1/3, 0, −1/5), ×2, 31 cm⁻¹, 3.5 km/s, 2.6 ps, 2.2%; branch 2 at q = (0, 0, 1/5), ×2, 26 cm⁻¹, 2.2 km/s, 6.3 ps, 2.1%. The modes nearest Γ also stand for the longer waves that the mesh misses, so their shares, and those of the lowest frequencies, depend on the mesh. The four-phonon rates are sampled at random, so the lifetime and share of a mode that is scattered mostly that way can be far off.", "It would be 57% higher without four-phonon scattering, 1% higher with one isotope of each element, and the same by relaxation times, which treat every collision as resisting the flow. Tunnelling between modes gives 59% of it, or 0.48 W/(m K), which is left out of the shares of the heat above. Our own correction for the longest sound waves, which phono3py's mesh samples poorly, gives 5% of the conductivity. In grains of 100 nm, whose walls scatter every phonon, it is 0.78 W/(m K), or 96% as much. That includes 0.48 W/(m K) of tunnelling, which was calculated again with the walls' scattering added to the modes' widths. Of the heat in those grains, tunnelling aside, half is carried below 58 cm⁻¹ and nine tenths below 280, and the lowest three branches carry 47%. With tunnelling, the conductivity within such a grain is 0.96 W/(m K) along a, 0.71 along b and 0.71 along c. Tunnelling isn't calculated again for the mean values without four-phonon scattering and with one isotope of each element, but is held at 0.48 W/(m K).", "By the fitted force constants, the lowest optical mode at Γ is 43 cm⁻¹, with 90% of its kinetic energy on O (53% on O1 and 29% on O2); and the lowest mode of the waves that double the cell, at the zone-boundary point q = (1, 0, 0), is 27 cm⁻¹, with 65% of its kinetic energy on O (39% on O1 and 16% on O2), 21% on Nd and 14% on S (12% on S1). Under 40 cm⁻¹ the fit can be off by tens of cm⁻¹, and can hide a weak instability. A mode can be low because its atoms are heavy, so these shares needn't show which atom is held most loosely.", "At 300 K its phonons are strongly damped. Heat then also shifts their frequencies, which is left out, and can change the value by a third or more. The widths and the four-phonon share may be too high, and the conductivity too low, since the crystal has stiff bonds, with phonons up to 1317 cm⁻¹, and where such bonds swing, as in a molecular ion, this method can overstate four-phonon scattering. The 4f levels of Nd, which scatter phonons and hold heat in a real crystal, are left out.", "In its harmonic spectrum, by frozen waves, a mode at Γ or on the zone's boundary is too soft, beside the calculation's noise, to be sure of its frequency or that it's real.", "The remaining notes are on the crystal's structure and ground state.", "Learned potentials relaxed some other structures of this formula and put them higher, and DFT didn't calculate them, so one may still be lower."]}, "run_times": {"this_property": ["Drawing of randomly displaced supercells: 4 s on 4 vCPUs (AMD EPYC).", "Our DFT code, r²SCAN single point, 74 runs: from 9 s (136 atoms, 2 k-points) to 59 s (170 atoms, 6 k-points) on 16 vCPUs, summing to 29 min.", "Our DFT code, r²SCAN DFPT permittivity and Born charges with their ground state (34 atoms, 24 k-points): 3.6 min on 16 vCPUs (AMD EPYC).", "phono3py and FourPhonon, phonon Boltzmann transport with three-phonon scattering and randomly sampled four-phonon processes, after a fit of force constants to given forces (34 atoms, 150 three-phonon q-points): 9.4 min on 16 vCPUs (Intel Xeon).", "Together these used 11 vCPU-hours."]}}